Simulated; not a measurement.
{"material": "amorphous Si₀.₈Mg₀.₂O₁.₈ on SiGe", "family": "amorphous insulators on silicon, germanium and other cubic channels", "design": {"channel": "SiGe", "host": "Si", "guest": "Mg", "share": 0.2, "nitrogen": 0}, "what": "one cell of amorphous Si₀.₈Mg₀.₂O₁.₈", "formula": "Mg8O72Si32", "method": "Quenched from the melt with the learned potential PET-MAD, which also gave the vibrations, and relaxed with its cell in r²SCAN (our DFT code). The gap with vibrations is from one snapshot, so its difference from the gap at rest is noisy. A gap is at Γ. It passes over one filled level for every 20 anions, and up to as many empty ones that are spread over fewer than ten atoms. The optical permittivity is from r²SCAN in VASP.", "check_against_measurements": {"summary": "This method failed its check, against internal photoemission from one group on 12 channels and photoemission from seven groups on silicon. Between channels, a change in the insulator's conduction edge over the channel's valence edge was 0.68 eV off (root mean square), where 0.5 was allowed and predicting no change gives 0.70. A change of insulator was 0.69 eV off for electrons, against 0.64, and 0.87 for holes, against 0.92. Without silica, both were about twice as far off as predicting no change. Against internal photoemission, the conduction edges of insulators other than silica lay 0.5 eV too low on silicon, on average, and 0.5 eV too high on germanium. Barriers for holes were 0.7 eV too high on average, and Al₂O₃'s and HfO₂'s on silicon 0.9 to 2.3 eV too high. Nine of the alloy channels weren't compared, SiGe among them. The channel's gap, which the barrier for electrons subtracts, is unchecked, as are the density, the permittivity and the bonds.", "properties": {}}, "caveats": ["By our own rule, a cell is partly crystallised if its cations' strongest Bragg peak is over half a perfect crystal's. Glassy ones have 0.15 to 0.4 of it, and some lie between.", "The hybrid's gaps of these glasses can miss those of real films by about 2 eV either way. Silica's is 9.9 eV against a measured 8.9 (Afanas'ev and Stesmans, 2000)."], "quench_ps": 13.8, "partly_crystallised": false, "density_g_cm3": 2.156, "optical_permittivity_zz": 2.106, "gap_ev": {"r2scan": 4.944, "hse06": 6.016, "dielectric_dependent_pbe0": 9.048, "dielectric_dependent_pbe0_with_vibrations": 8.796}, "cations": {"Mg": {"anions_around": 3.875, "median_bond_angstrom": 1.953}, "Si": {"anions_around": 3.969, "median_bond_angstrom": 1.623}}, "largest_force_left_ev_angstrom": 0.023, "structure_from_learned_potential": {"lattice_angstrom": [[12.004, 0.0, 0.0], [0.0, 12.004, 0.0], [0.0, 0.0, 12.004]], "sites_fractional": [["Si", 0.7593, 0.3461, 0.8208], ["Mg", 0.2368, 0.4756, 0.5574], ["O", 0.5964, 0.8412, 0.0744], ["Si", 0.9388, 0.2156, 0.4495], ["O", 0.0714, 0.2438, 0.4583], ["O", 0.5065, 0.635, 0.5843], ["Si", 0.1115, 0.3728, 0.7931], ["Si", 0.8731, 0.908, 0.2521], ["Si", 0.5698, 0.9752, 0.0648], ["O", 0.1274, 0.0637, 0.992], ["Si", 0.9027, 0.5829, 0.3209], ["O", 0.3099, 0.9376, 0.9851], ["O", 0.3165, 0.9043, 0.3915], ["O", 0.5273, 0.4969, 0.7559], ["O", 0.5206, 0.8773, 0.3284], ["O", 0.3526, 0.7813, 0.2128], ["O", 0.689, 0.0331, 0.0778], ["O", 0.0341, 0.8156, 0.7075], ["O", 0.6115, 0.6757, 0.2065], ["Si", 0.6588, 0.5715, 0.287], ["O", 0.9228, 0.4528, 0.3386], ["O", 0.1776, 0.9, 0.1525], ["O", 0.1883, 0.9964, 0.7205], ["Si", 0.2039, 0.2409, 0.4427], ["O", 0.7848, 0.7241, 0.077], ["Si", 0.2573, 0.5624, 0.8283], ["O", 0.1907, 0.6943, 0.0824], ["O", 0.4097, 0.6995, 0.4035], ["O", 0.9068, 0.247, 0.3225], ["O", 0.1666, 0.5084, 0.3412], ["O", 0.4888, 0.016, 0.1662], ["Si", 0.6854, 0.7778, 0.1529], ["Si", 0.7349, 0.0952, 0.1921], ["Si", 0.1166, 0.7191, 0.9703], ["O", 0.7837, 0.3903, 0.9447], ["O", 0.1977, 0.4711, 0.7401], ["Si", 0.6575, 0.7146, 0.8528], ["Si", 0.3193, 0.2522, 0.872], ["O", 0.266, 0.4439, 0.1536], ["Mg", 0.149, 0.7287, 0.6389], ["Mg", 0.7337, 0.3563, 0.1053], ["Si", 0.4011, 0.8138, 0.3351], ["O", 0.3819, 0.4916, 0.4818], ["O", 0.9013, 0.0907, 0.4693], ["O", 0.9495, 0.8342, 0.1645], ["O", 0.8563, 0.0352, 0.213], ["Mg", 0.4205, 0.3358, 0.5014], ["O", 0.4056, 0.3208, 0.7965], ["O", 0.3628, 0.0151, 0.5785], ["Si", 0.3428, 0.4267, 0.0427], ["Mg", 0.933, 0.4375, 0.994], ["O", 0.2627, 0.3104, 0.5423], ["O", 0.6426, 0.6273, 0.9463], ["O", 0.3922, 0.9344, 0.7784], ["Mg", 0.8671, 0.8714, 0.7344], ["Si", 0.194, 0.4038, 0.2584], ["O", 0.9265, 0.8982, 0.3737], ["Si", 0.9476, 0.353, 0.2505], ["Si", 0.307, 0.9356, 0.6737], ["O", 0.468, 0.4528, 0.0659], ["Si", 0.3898, 0.9976, 0.8962], ["O", 0.9879, 0.6788, 0.9979], ["O", 0.0549, 0.4183, 0.9013], ["O", 0.9338, 0.6137, 0.1922], ["O", 0.2984, 0.5079, 0.9407], ["O", 0.9823, 0.0168, 0.7596], ["O", 0.0537, 0.9604, 0.546], ["O", 0.0273, 0.3418, 0.6925], ["O", 0.8426, 0.2429, 0.7757], ["O", 0.7577, 0.7891, 0.8204], ["Si", 0.4829, 0.6161, 0.7146], ["Si", 0.4666, 0.5935, 0.4626], ["O", 0.2419, 0.1133, 0.4285], ["O", 0.2548, 0.3077, 0.3327], ["O", 0.8129, 0.4275, 0.7194], ["O", 0.5147, 0.9992, 0.9455], ["O", 0.1663, 0.7253, 0.3035], ["Si", 0.2195, 0.7762, 0.1889], ["O", 0.3167, 0.301, 0.9967], ["Si", 0.5231, 0.361, 0.7378], ["Mg", 0.1012, 0.098, 0.8409], ["O", 0.6567, 0.0553, 0.2991], ["Si", 0.1259, 0.6292, 0.39], ["O", 0.6712, 0.48, 0.1909], ["Si", 0.0641, 0.9451, 0.6808], ["O", 0.1635, 0.6558, 0.8585], ["O", 0.9912, 0.6453, 0.3997], ["O", 0.8783, 0.2902, 0.5464], ["O", 0.2746, 0.8177, 0.6291], ["Si", 0.9155, 0.7168, 0.1073], ["O", 0.8418, 0.9061, 0.5824], ["O", 0.8912, 0.3787, 0.1339], ["Si", 0.1786, 0.9475, 0.0235], ["O", 0.4509, 0.0778, 0.3823], ["O", 0.7494, 0.8477, 0.2476], ["O", 0.1672, 0.6216, 0.5191], ["O", 0.1146, 0.8504, 0.9489], ["Si", 0.3415, 0.0254, 0.4462], ["O", 0.5263, 0.325, 0.612], ["O", 0.5691, 0.5492, 0.3847], ["Mg", 0.5798, 0.5583, 0.0721], ["O", 0.723, 0.2224, 0.1752], ["O", 0.1887, 0.2593, 0.8181], ["Si", 0.9243, 0.9598, 0.4959], ["O", 0.7738, 0.6126, 0.3454], ["O", 0.5492, 0.7178, 0.7741], ["O", 0.6289, 0.3159, 0.81], ["Si", 0.5317, 0.01, 0.2961], ["O", 0.0791, 0.3484, 0.2197], ["O", 0.3494, 0.6184, 0.7472], ["Si", 0.8929, 0.3235, 0.6751], ["O", 0.3456, 0.1224, 0.871]]}, "structure_after_r2scan": {"lattice_angstrom": [[12.222, 0.16, 0.423], [0.16, 12.453, -0.12], [0.423, -0.12, 11.379]], "sites_fractional": [["Si", 0.7637, 0.3513, 0.818], ["Mg", 0.2224, 0.4796, 0.5422], ["O", 0.6062, 0.8459, 0.0666], ["Si", 0.9608, 0.2135, 0.4448], ["O", 0.0874, 0.2162, 0.4765], ["O", 0.5253, 0.6213, 0.5748], ["Si", 0.1203, 0.3868, 0.7948], ["Si", 0.8652, 0.8941, 0.2543], ["Si", 0.5705, 0.9743, 0.0608], ["O", 0.0975, 0.0527, 0.0361], ["Si", 0.891, 0.568, 0.2994], ["O", 0.3034, 0.9785, 0.0276], ["O", 0.3185, 0.906, 0.4017], ["O", 0.5389, 0.4915, 0.7578], ["O", 0.5202, 0.8601, 0.3264], ["O", 0.3469, 0.7759, 0.2184], ["O", 0.683, 0.0384, 0.0661], ["O", 0.0108, 0.822, 0.711], ["O", 0.6231, 0.6715, 0.1859], ["Si", 0.6562, 0.5686, 0.2645], ["O", 0.9068, 0.4417, 0.3148], ["O", 0.1676, 0.8893, 0.1795], ["O", 0.1537, 0.9956, 0.7441], ["Si", 0.213, 0.2374, 0.4356], ["O", 0.7957, 0.7375, 0.0539], ["Si", 0.2646, 0.5654, 0.8214], ["O", 0.194, 0.697, 0.0824], ["O", 0.4034, 0.7025, 0.4173], ["O", 0.9628, 0.2453, 0.3078], ["O", 0.1628, 0.4988, 0.3635], ["O", 0.4927, 0.0092, 0.1783], ["Si", 0.6893, 0.7757, 0.142], ["Si", 0.7361, 0.0778, 0.1896], ["Si", 0.1314, 0.7321, 0.967], ["O", 0.7636, 0.3977, 0.9525], ["O", 0.2045, 0.4801, 0.7335], ["Si", 0.6611, 0.7114, 0.8449], ["Si", 0.3248, 0.2637, 0.8732], ["O", 0.291, 0.4627, 0.1681], ["Mg", 0.1344, 0.7288, 0.6645], ["Mg", 0.7483, 0.3314, 0.122], ["Si", 0.3982, 0.8099, 0.3415], ["O", 0.3765, 0.5008, 0.4856], ["O", 0.8997, 0.103, 0.4576], ["O", 0.9509, 0.81, 0.1782], ["O", 0.8525, 0.0093, 0.1923], ["Mg", 0.4212, 0.3511, 0.5047], ["O", 0.4197, 0.319, 0.7907], ["O", 0.3294, 0.019, 0.6001], ["Si", 0.3549, 0.4399, 0.038], ["Mg", 0.9188, 0.455, 0.9973], ["O", 0.267, 0.3175, 0.5279], ["O", 0.6845, 0.6123, 0.9191], ["O", 0.3563, 0.9384, 0.8039], ["Mg", 0.8414, 0.8925, 0.7456], ["Si", 0.197, 0.4122, 0.2533], ["O", 0.9115, 0.9039, 0.3809], ["Si", 0.9669, 0.3494, 0.2279], ["Si", 0.2761, 0.9371, 0.6969], ["O", 0.4801, 0.4619, 0.0339], ["Si", 0.3789, 0.0148, 0.9146], ["O", 0.0035, 0.6984, 0.9804], ["O", 0.0481, 0.439, 0.9011], ["O", 0.9189, 0.5946, 0.1563], ["O", 0.2927, 0.5137, 0.9415], ["O", 0.9495, 0.0085, 0.7859], ["O", 0.0328, 0.9754, 0.5548], ["O", 0.0436, 0.3561, 0.6872], ["O", 0.861, 0.2575, 0.7802], ["O", 0.7341, 0.8077, 0.8199], ["Si", 0.4954, 0.6053, 0.7123], ["Si", 0.4631, 0.5938, 0.4573], ["O", 0.2704, 0.1206, 0.4141], ["O", 0.2326, 0.3006, 0.311], ["O", 0.8243, 0.4331, 0.7197], ["O", 0.5059, 0.9995, 0.9457], ["O", 0.1618, 0.7115, 0.3157], ["Si", 0.2168, 0.7694, 0.2004], ["O", 0.3243, 0.3167, 0.0036], ["Si", 0.5356, 0.3614, 0.7289], ["Mg", 0.0528, 0.0683, 0.8847], ["O", 0.6609, 0.0305, 0.3024], ["Si", 0.1077, 0.6208, 0.3985], ["O", 0.6822, 0.4708, 0.1718], ["Si", 0.0391, 0.9468, 0.6927], ["O", 0.1776, 0.6679, 0.8446], ["O", 0.9772, 0.6265, 0.3783], ["O", 0.8995, 0.2999, 0.5398], ["O", 0.2518, 0.8227, 0.6478], ["Si", 0.917, 0.7138, 0.0931], ["O", 0.819, 0.9427, 0.5945], ["O", 0.9053, 0.3441, 0.1101], ["Si", 0.1745, 0.952, 0.0543], ["O", 0.4678, 0.0526, 0.4143], ["O", 0.7465, 0.8346, 0.2493], ["O", 0.1343, 0.6222, 0.5353], ["O", 0.1441, 0.8591, 0.9536], ["Si", 0.3431, 0.0228, 0.4594], ["O", 0.5403, 0.3344, 0.5932], ["O", 0.5549, 0.5469, 0.3582], ["Mg", 0.6256, 0.5024, 0.0137], ["O", 0.7361, 0.2027, 0.196], ["O", 0.2027, 0.2858, 0.8226], ["Si", 0.9095, 0.9792, 0.5007], ["O", 0.7646, 0.6017, 0.3328], ["O", 0.5494, 0.7044, 0.7803], ["O", 0.6412, 0.3154, 0.7953], ["Si", 0.5381, 0.9893, 0.3082], ["O", 0.0884, 0.3906, 0.1863], ["O", 0.3635, 0.6118, 0.74], ["Si", 0.9138, 0.3357, 0.6738], ["O", 0.3474, 0.1365, 0.8792]]}, "run_times": ["r²SCAN and HSE06 on the channel's crystal in our DFT code (8 atoms): 40 s on 16 vCPUs (AMD EPYC).", "melt, quench and vibrations of the glass with PET-MAD, 6 runs (112 atoms): 4,597 to 8,632 s each on 4 vCPUs (AMD EPYC).", "r²SCAN relaxation of the glass in our DFT code, 6 runs (112 atoms): 106 to 1,488 s each on 16 vCPUs (AMD EPYC, Intel Xeon).", "levels of the glass in our DFT code, once with HSE06 and twice with dielectric-dependent PBE0, 6 runs (112 atoms): 199 to 477 s each on 16 vCPUs (AMD EPYC, Intel Xeon).", "melt and quench of the insulator on the channel with PET-MAD, 10 runs (244 atoms): 1,240 to 1,732 s each on 16 vCPUs (AMD EPYC).", "r²SCAN relaxation of the stack in our DFT code, 10 runs (244 atoms): 248 to 652 s each on 16 vCPUs (AMD EPYC, Intel Xeon)."]}